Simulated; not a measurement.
{"material": "amorphous Sn₅₆Hf₂₃Al₂₁ oxide", "nominal_atomic_percent": {"Al": 7.25, "Hf": 7.94, "O": 65.46, "Sn": 19.34}, "how_its_cells_were_made": "The learned potential PET-MAD-S 1.6 cooled 6 melts of about 100 atoms (starting temperature 3400 to 4300 K) at 75 to 95 K/ps, with its pressure corrected to DFT's, to 45% of their starting temperature, and then to 300 K in a few ps. VASP, in r²SCAN+rVV10 without spin, then relaxed each glass's atoms and volume at 0 K. Springs kept the hot anions from pairing. So fast a quench leaves more disorder than a real glass has, and the composition may really crystallise or unmix.", "cell": "Number 4 of 6. One cell's values scatter about the glass's.", "atoms_in_the_cell": {"Al": 8, "Hf": 8, "O": 68, "Sn": 20}, "structure": {"method": "A learned potential's quench, last relaxed in r²SCAN+rVV10 by our DFT code.", "cubic_cell_side_angstrom": 10.824, "positions_angstrom": {"Al": [[10.4, 3.08, 8.95], [7.93, 8.9, 3.76], [9.04, 6.11, 5.25], [0.35, 0.51, 10.59], [0.63, 8.12, 10.24], [10.69, 8.51, 4.24], [4.07, 5.31, 10.34], [8.57, 8.03, 0.65]], "Hf": [[6.92, 5.45, 2.61], [6.28, 5.09, 6.26], [8.48, 2.09, 0.81], [7.47, 1.93, 7.4], [6.88, 1.86, 3.9], [6.52, 10.41, 1.64], [5.02, 7.62, 4.14], [1.87, 3.47, 0.53]], "O": [[3.26, 2.35, 7.62], [6.62, 7.65, 3.05], [4.76, 1.53, 3.88], [3.7, 7.83, 2.45], [0.99, 8.65, 5.67], [7.86, 2.85, 5.5], [5.86, 9.01, 0.29], [3.13, 9.67, 9.78], [4.11, 0.05, 7.16], [9.3, 1.03, 6.7], [10.19, 7.34, 0.37], [7.66, 0.16, 10.81], [8.02, 6.47, 1.22], [6.94, 10.6, 3.59], [0.52, 5.07, 1.58], [4.85, 3.72, 5.5], [8.8, 5.59, 9.51], [1.52, 10.78, 7.61], [3.43, 5.48, 8.62], [0.94, 2.61, 2.16], [0.53, 3.04, 7.33], [4.97, 5.74, 3.3], [8.92, 3.37, 7.93], [9.15, 7.62, 4.32], [6.1, 3.59, 3.06], [9.33, 9.03, 7.37], [3.63, 2.64, 1.76], [2.87, 8.08, 7.39], [1.99, 5.26, 6.33], [4.28, 9.21, 5.19], [8.67, 1.75, 2.89], [7.1, 0.02, 7.92], [1.46, 10.77, 2.42], [6.09, 5.94, 8.28], [8.25, 4.07, 1.63], [10.25, 1.29, 9.24], [7.51, 5.41, 4.51], [3.62, 3.45, 10.11], [8.23, 9.2, 1.89], [0.78, 7.53, 3.22], [1.96, 7.89, 0.5], [7.17, 2.66, 10.0], [4.36, 10.42, 1.8], [2.64, 2.87, 4.4], [0.11, 2.09, 4.55], [1.86, 1.43, 10.44], [2.62, 0.47, 4.93], [6.44, 1.65, 1.6], [5.72, 4.66, 0.09], [9.85, 3.36, 10.66], [6.29, 3.56, 7.68], [4.96, 0.95, 9.87], [6.84, 8.68, 5.27], [1.07, 4.05, 9.52], [10.26, 6.48, 6.53], [4.97, 6.6, 6.03], [9.83, 10.02, 3.95], [0.16, 9.76, 9.85], [7.99, 6.15, 6.78], [0.39, 7.23, 8.74], [4.38, 7.1, 10.19], [2.4, 5.18, 3.49], [10.14, 4.6, 4.76], [8.14, 8.28, 9.73], [10.08, 0.8, 1.05], [5.67, 8.78, 8.05], [2.93, 5.23, 0.87], [6.1, 1.16, 5.91]], "Sn": [[7.08, 4.56, 9.31], [10.54, 0.81, 3.02], [3.83, 8.74, 0.56], [2.6, 9.77, 6.19], [3.14, 0.82, 2.89], [4.14, 3.94, 3.54], [1.27, 6.98, 6.9], [9.59, 5.29, 0.63], [3.98, 1.83, 5.79], [4.51, 7.15, 8.12], [9.12, 7.19, 8.15], [10.35, 10.59, 7.9], [5.89, 9.96, 6.38], [5.2, 2.55, 0.21], [2.01, 6.62, 2.08], [9.86, 2.93, 6.0], [6.76, 9.75, 9.5], [0.92, 3.85, 3.74], [3.17, 0.65, 8.99], [2.25, 4.04, 7.87]]}}, "density": {"method": "The volume that VASP's r²SCAN+rVV10 gave after the learned potential's quench.", "known_error": "It was 4% from the measured density (root mean square) in 45 oxide glasses and dense films.", "g_per_cm3": 6.69}, "thermal_conductivity": {"method": "Calculated by the harmonic theory of Allen and Feldman, in r²SCAN+rVV10 without spin, by our plane-wave PAW DFT code. That relaxed the cell's atoms again at its volume, to 0.003 eV/Å, and found its force constants by perturbation theory, at 500 eV and Γ. They were interpolated to 4×4×4 wavevectors, with the long-ranged forces of the Born charges. A mode's diffusivity sums its couplings to the others by the heat flux, and we gave that sum's delta function a Gaussian's standard deviation of 1.2 meV, which is four spacings of the lower half of the modes. The modes have Bose–Einstein statistics, and the structure is frozen at every temperature. Anharmonicity, the long free paths of sound waves, any electrons' heat and a film's interfaces are left out.", "known_error": "It usually reads low, and it failed its check on films. For about 55 bulk oxide glasses at room temperature, it gave a median 0.8 of the measured value, and 0.65 to 1.1 for eight in ten. About a quarter of those were measured as diffusivities, which we multiplied by our own heat capacities. For 19 oxide and nitride films the median was 0.8 too, but that range was 0.5 to 1.6, and it predicted the changes between one laboratory's films no better than assuming none. In–Zn and In–Ga–Zn oxides read 0.45 to 0.75, and no oxide of Hf or Zr could be checked. Other temperatures are nearly unchecked, and the cold values can be much lower still, as Si₃N₄'s was at 100 K.", "cautions": ["Some of these results are doubtful; see the notes after them."], "at_300_k_w_per_m_k": 0.829, "along_x_y_and_z_at_300_k_w_per_m_k": [0.826, 0.866, 0.794], "by_temperature_w_per_m_k": {"100 K": 0.41, "150 K": 0.566, "200 K": 0.682, "250 K": 0.767, "300 K": 0.829, "400 K": 0.905, "500 K": 0.948, "600 K": 0.974}, "notes_on_the_results": {"cautions": ["In this cell, some interpolated modes away from Γ are imaginary, and are left out."]}}, "dielectric_response": {"method": "Perturbation theory in r²SCAN+rVV10 by our DFT code, on a shifted 2×2×2 mesh, with the ions' part from the harmonic modes at Γ. One soft mode can dominate that part in a cell.", "known_error": "These weren't themselves checked against measurements. In 356 oxide cells both constants were a median 2% above those of a method in VASP, whose static constant erred by about 25% against measured oxides. That one was 1.6 to 1.8 times too high for five of nine films with much La or Zr, and only 0.4 to 0.6 of the four highest measured constants, those of Nb₂O₅, SrTa₂O₆, LaLuO₃ and a bismuth borate.", "electronic_dielectric_constant": 4.0, "static_dielectric_constant": 15.0, "mean_born_charges_e": {"Al": 2.97, "Hf": 4.75, "O": -2.11, "Sn": 4.1}}, "run_times": ["r²SCAN+rVV10 relaxation, perturbation theory with a field and Allen–Feldman sums in our DFT code (104 atoms): 701 s on 16 vCPUs (AMD EPYC)."]}